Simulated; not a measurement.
{"formula": "Mg2SiO4", "space_group": "Cmc2_1", "property": "point defect", "of": {"defect": "interstitial H"}, "method": {"name": "DD-RSH-CAM supercell at one k-point, with the atoms held where r²SCAN left them after a search in PBEsol, and corrected for its size", "program": "VASP 6.6.1, with our DFT code for the band gap and the permittivities, and pydefect 0.10.1 for the correction", "known_error": "Hydrogen's levels were 0.13 eV from measured ones on average in eight semiconductors, though in wide gaps it came out deep where a shallow state is also seen."}, "notes": ["Charges from +1 to −1 were calculated, in a supercell of 112 atoms whose images lie 10.9 Å apart. There, at one mean-value k-point, away from Γ, VASP relaxed eleven defect structures with PBEsol, and then, with r²SCAN, the best at each charge that the defect held. A relaxation stops, often at its first step in the second functional, once it is predicted to gain under 4 meV more in the first or 8 meV in the second, and that gain is counted. One that runs out of steps may have up to 50 meV left. The size correction (after Kumagai and Oba) uses a static permittivity of 10.6 to 18.4 by axis.", "VASP then ran DD-RSH-CAM on four of the defect's structures and on the perfect cell, with the atoms held. Those are the states that were stable in r²SCAN or might become so, and the hybrid hasn't tested any other charge. The valence-band top is the perfect cell's highest level, moved by r²SCAN's step from its k-point to the true top, and the gap of 8.7 eV is DD-RSH-CAM's by our DFT code. DD-RSH-CAM's share of exact exchange falls from 100% at short range to 32% at long range, which is the inverse of the crystal's electronic permittivity, and is half way between at 0.3 Å.", "Only its likeliest places were calculated, so a lower one may have been missed. Only the nearest neighbours are listed, so longer bonds may be left out.", "In our tests on nine oxides of Zn, Cd or main-group metals, DD-RSH-CAM's gap was always wider than the measured one, by 0.7 eV on average. So this gap may be too wide, and levels may lie nearer one edge or both than is given.", "The remaining notes are on the crystal's structure and ground state.", "The gap in r²SCAN is typically 20 to 30% too narrow, by our tests."], "structure": {"cell": {"a": 2.765, "b": 9.376, "c": 9.366}, "sites": [["Mg", "4a", 0, 0.1091, 0], ["Mg", "4a", 0, 0.3613, 0.169], ["Si", "4a", 0, 0.373, 0.8143], ["O", "4a", 0, 0.0061, 0.253], ["O", "4a", 0, 0.2477, 0.361], ["O", "4a", 0, 0.2946, 0.642], ["O", "4a", 0, 0.4548, 0.9776]], "relaxed_in": "r²SCAN", "starting_structure": "a calculated one from the Materials Project"}, "values": {"host_band_gap_eV": 8.7, "stable_charges": [1, -1], "transition_levels": [{"charges": "+1/-1", "above_valence_band_eV": 5.6, "below_conduction_band_eV": 3.1}]}, "ground_state": {"method": "r²SCAN", "program": "our DFT code", "energy_above_hull_meV_per_atom": 208, "magnetic_order": "none"}, "notes_on_the_results": {"notes": ["As the Fermi level rises through the gap, the defect's charge goes from +1 to −1. (+1/−1) lies 5.60 eV above the valence-band top and 3.10 eV below the conduction-band bottom. It takes more than one electron at once (negative U), and there the charge 0 lies 1.95 eV higher.", "Counting from the valence-band top, the study from r²SCAN's energies, in HSE06's gap of 6.7 eV, has (+1/−1) at 4.43 eV. That puts (+1/−1) 2.31 eV below HSE06's conduction-band bottom.", "At a charge of +1, it has 1 O at 1.10 Å. At a charge of −1, it has 1 Si at 1.43 Å and 1 Mg at 1.63 Å, and one Si atom has moved 0.7 Å towards it.", "The remaining notes are on the crystal's structure and ground state.", "The crystal lies 208 meV per atom above another structure of this formula, a measured one (COD 9014297) in space group Pnma."]}, "run_times": {"this_property": ["Our DFT code, r²SCAN DFPT permittivity and Born charges with their ground state (14 atoms, 80 k-points, further k-points of its own for the field's response): 10 s on 16 vCPUs (AMD EPYC).", "Our DFT code, RPA@r²SCAN dielectric matrix at one q-point with its ground state (14 atoms, 5 k-points, 1,089 empty bands, 150 eV screening cutoff): 13 s on 16 vCPUs (Intel Xeon).", "Our DFT code, DD-RSH-CAM single point (14 atoms, 40 k-points): 19 s on 16 vCPUs (AMD EPYC).", "Our DFT code, DD-RSH-CAM's screened stand-in single point with band energies (14 atoms, 40 k-points, bands at 1 k-point): 23 s on 16 vCPUs (AMD EPYC).", "Our DFT code, r²SCAN single point (14 atoms, 80 k-points): 11 s on 4 vCPUs (AMD EPYC).", "Our DFT code, HSE06 single point with band energies (14 atoms, 40 k-points, bands at 1 k-point): 22 s on 16 vCPUs (AMD EPYC).", "Our DFT code, r²SCAN single point with band energies (14 atoms, 225 k-points, bands at 4 k-points): 17 s on 4 vCPUs (AMD EPYC).", "Our DFT code, r²SCAN DFPT Γ-point phonons, permittivity and Born charges with their ground state (14 atoms, 80 k-points, further k-points of its own for the field's response): 29 s on 16 vCPUs (AMD EPYC).", "pydefect, finite-size charge corrections, 16 runs: 1 to 4 s each on 4 vCPUs (AMD EPYC), summing to 36 s.", "Its runs, timed or not, include those on the perfect crystal, and the semilocal search for the defect's structures."]}}